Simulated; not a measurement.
{"property": "core-level binding energies and their shifts (XPS)", "surface": "bare β-Si₃N₄(10-10)", "species": "The face's own top atoms, with nothing added.", "structure_from": "r²SCAN+rVV10 in our DFT code relaxed it.", "slab": "The slab was cut from the bulk crystal, with six planes of Si. Its lowest layers are held at the bulk's places, and their cut bonds are capped with H. Its top was annealed with the learned potential PET-MAD-S 1.6, and r²SCAN+rVV10 then chose among several forms. Here its cell has 36 Si, 48 N and 12 H in all, on 1.32 nm². This is the cleaved face, on which half of the threefold Si atoms have sunk towards a fourth N. It has states in the gap.", "definition": "A binding energy is the energy that takes one electron out of that atom's core shell, with the other electrons relaxed and the nuclei held, as in the main line of an X-ray photoelectron spectrum (XPS). It counts from the clean face's vacuum level, with the substrate's own lines held where they are on the clean face, as spectra are aligned in practice. A measured spectrum counts from the sample's Fermi level, and so lies several eV lower, so it's the distances between the lines here, the substrate's included, that compare with one. A shift is this line less the other, so that a positive one is a higher binding energy. Its initial-state part is the change in the depth of the shell's Kohn–Sham level without a hole, and its final-state part is the rest, which is negative where the hole is better screened. Satellites, multiplets and vibrations are left out.", "method": "Plane-wave PAW DFT in VASP 6.6.1, in r²SCAN, HSE06 and PBEsol, all on that one structure, with a cutoff of 450 eV, real-space projectors, Gaussian smearing of 0.05 eV, the Γ point, and the Coulomb kernel cut off across the vacuum. The PAW files are Si_GW, N_GW and H. Each energy is the difference of two self-consistent total energies, with and without the hole (ΔSCF). The hole is spherical and has no spin, and the rest of the core is frozen. The runs have no spin. The electron leaves the slab. Our own classical correction turns the thin slab, with a hole in every cell, into a thick solid with one hole. It treats the hole as a charge in a layered dielectric (after Komsa and Pasquarello, Phys. Rev. Lett. 110, 095505, 2013), whose permittivity is the slab's own answer to a field in r²SCAN. With a hole the bands' fillings are held, with few or no empty bands, so VASP's warnings of too few bands and of their order are expected. The energy is minimised until a step gains under 3 meV, or for at most 16 steps (twice, if those still gain over 30), in PBEsol from the ground state's orbitals, and then in each other functional from the last one's. That aims at the state which grows out of the ground state, though where the hole pulls an empty level down, electrons can drift into it. Charges are Bader's, from critic2, and count the hole's own. They're only a rough guide to a shift, since a hole makes its atom's basin swell, and the border between two atoms of one element moves easily. A bond here is a distance within about 0.4 Å of the sum of two covalent radii.", "scale": "The calculation gives only differences, so each functional is made to match one measured line of each element, which no shift depends on: N 1s at 405.52 eV in NH3 gas (as given by Jana and Herbert, 2023); Si 2p3/2 at 107.1 eV in SiH4 gas (our estimate from the 107.3 eV that Ozaki et al., 2016 give for Si 2p, which we take for the doublet's centre).", "known_errors": "Our lab check was on OH, water and small molecules on oxides, half of them on TiO₂. r²SCAN missed 14 measured shifts between two lines of one element in one sample by 0.30 eV on average, or 11% of their mean size (HSE06 by 0.31 eV and PBEsol by 0.29 eV), and by 1.1 at most, and had the right sign in 14 of the 14 of 0.2 eV or more. It missed 4 distances between lines of unlike elements by 0.34 eV on average, or 0.16% (HSE06 by 0.26 eV and PBEsol by 0.53 eV), and by 0.5 at most. That met our own marks. It had no case like this one, with such a species on this sort of substrate, so these values' errors may be larger. On the molecules by which we chose the PAW files, r²SCAN's shifts differed on average from those of all-electron PySCF, whose whole core relaxes, by 0.04 eV for N (1%; 8 molecules; 0.02 eV in the final-state part alone) and 0.18 eV for Si (7%; 6 molecules; 0.11 eV in the final-state part alone). In tests on a few insulators and semiconductors, a line moved by 0.03 eV on average and 0.16 at most with the holes twice as far apart, at the same coverage (21 holes, in PBEsol); by 0.03 eV on average and 0.10 at most with a thicker slab (9 holes, in PBEsol); by 0.01 eV on average and 0.08 at most with a finer k-mesh (15 holes, in PBEsol); by 0.03 eV on average and 0.13 at most with a cutoff of 600 eV and exact projectors (9 holes, in r²SCAN). Between our thin slabs of one compound, the distance of the substrate's own lines from each other varies by up to about 0.4 eV (0.7 in SrTiO₃). A line also depends on its structure: bonds 0.02 Å shorter moved one molecule's Hf 4f by 0.22 eV.", "substrate": {"about": "Its own lines are of a hole on one atom near the clean slab's middle, which is only 2 Å under its outermost atoms, moved by their initial-state shifts to the mean of that element's atoms there.", "binding_energy_eV": {"Si 2p3/2": {"r²SCAN": 107.39, "HSE06": 107.44, "PBEsol": 107.27}, "N 1s": {"r²SCAN": 403.51, "HSE06": 403.59, "PBEsol": 403.66}}, "standard_deviation_of_those_atoms'_levels_in_r²SCAN_eV": {"Si": 0.34, "N": 0.62}, "electronic_permittivity_in_the_slab's_middle_in_r²SCAN": 4.0}, "lines": [{"line": "N 1s", "atom": "N1", "which_is": "N bonded to 2 Si", "atoms_like_it_with_itself": 6, "bond_lengths_ang": {"Si": [1.61, 1.62]}, "height_over_the_clean_face's_outermost_heavy_atom_ang": 0.0, "binding_energy_eV": {"r²SCAN": 400.91, "HSE06": 400.94, "PBEsol": 401.17}, "shifts": [{"from": "the substrate's own line", "eV": {"r²SCAN": -2.6, "HSE06": -2.64, "PBEsol": -2.49}, "initial-state_part_in_r²SCAN_eV": -2.56, "final-state_part_in_r²SCAN_eV": -0.04}], "in_r²SCAN": {"bader_charge_without_and_with_the_hole_e": [-2.17, -1.61], "correction_for_the_hole's_images_already_included_eV": 1.84}}, {"line": "Si 2p3/2", "atom": "Si2", "which_is": "Si bonded to 3 N", "atoms_like_it_with_itself": 3, "bond_lengths_ang": {"N": [1.63, 1.65, 1.65]}, "height_over_the_clean_face's_outermost_heavy_atom_ang": -0.1, "binding_energy_eV": {"r²SCAN": 108.28, "HSE06": 108.44, "PBEsol": 108.14}, "shifts": [{"from": "the substrate's own line", "eV": {"r²SCAN": 0.89, "HSE06": 1.01, "PBEsol": 0.87}, "initial-state_part_in_r²SCAN_eV": 0.82, "final-state_part_in_r²SCAN_eV": 0.07}], "in_r²SCAN": {"bader_charge_without_and_with_the_hole_e": [2.98, 2.87], "correction_for_the_hole's_images_already_included_eV": 1.85}}, {"line": "N 1s", "atom": "N3", "which_is": "N bonded to 3 Si", "atoms_like_it_with_itself": 12, "bond_lengths_ang": {"Si": [1.63, 1.77, 1.77]}, "height_over_the_clean_face's_outermost_heavy_atom_ang": -0.4, "binding_energy_eV": {"r²SCAN": 403.96, "HSE06": 404.02, "PBEsol": 404.07}, "shifts": [{"from": "the substrate's own line", "eV": {"r²SCAN": 0.44, "HSE06": 0.43, "PBEsol": 0.41}, "initial-state_part_in_r²SCAN_eV": 0.35, "final-state_part_in_r²SCAN_eV": 0.09}], "in_r²SCAN": {"bader_charge_without_and_with_the_hole_e": [-2.29, -1.71], "range_of_the_like_atoms'_initial-state_shifts_from_this_one_eV": [-0.12, 0.13], "correction_for_the_hole's_images_already_included_eV": 1.85}}, {"line": "Si 2p3/2", "atom": "Si4", "which_is": "Si bonded to 4 N", "atoms_like_it_with_itself": 12, "bond_lengths_ang": {"N": [1.62, 1.76, 1.77, 1.78]}, "height_over_the_clean_face's_outermost_heavy_atom_ang": -0.7, "binding_energy_eV": {"r²SCAN": 106.92, "HSE06": 106.97, "PBEsol": 106.85}, "shifts": [{"from": "the substrate's own line", "eV": {"r²SCAN": -0.47, "HSE06": -0.47, "PBEsol": -0.43}, "initial-state_part_in_r²SCAN_eV": -0.56, "final-state_part_in_r²SCAN_eV": 0.09}], "in_r²SCAN": {"bader_charge_without_and_with_the_hole_e": [3.07, 3.04], "range_of_the_like_atoms'_initial-state_shifts_from_this_one_eV": [0.0, 0.24], "correction_for_the_hole's_images_already_included_eV": 1.82}}, {"line": "Si 2p3/2", "atom": "Si5", "which_is": "Si bonded to 4 N", "atoms_like_it_with_itself": 3, "bond_lengths_ang": {"N": [1.67, 1.69, 1.69, 2.11]}, "height_over_the_clean_face's_outermost_heavy_atom_ang": -0.6, "binding_energy_eV": {"r²SCAN": 108.38, "HSE06": 108.52, "PBEsol": 108.23}, "shifts": [{"from": "the substrate's own line", "eV": {"r²SCAN": 0.99, "HSE06": 1.09, "PBEsol": 0.96}, "initial-state_part_in_r²SCAN_eV": 1.06, "final-state_part_in_r²SCAN_eV": -0.07}], "in_r²SCAN": {"bader_charge_without_and_with_the_hole_e": [2.99, 2.78], "correction_for_the_hole's_images_already_included_eV": 1.84}}, {"line": "N 1s", "atom": "N6", "which_is": "N bonded to 4 Si", "atoms_like_it_with_itself": 3, "bond_lengths_ang": {"Si": [1.84, 1.85, 1.85, 2.11]}, "height_over_the_clean_face's_outermost_heavy_atom_ang": -1.9, "binding_energy_eV": {"r²SCAN": 404.13, "HSE06": 404.24, "PBEsol": 404.24}, "why_no_shift": "In this thin slab it's one of the atoms that set the substrate's own line.", "in_r²SCAN": {"bader_charge_without_and_with_the_hole_e": [-2.29, -1.75], "correction_for_the_hole's_images_already_included_eV": 1.78}}], "agreement_of_the_functionals": {"shifts_whose_sign_they_agree_on": 5, "shifts_whose_sign_they_disagree_on": 0, "their_mean_span": "0.10 eV, or 9% of the shifts' mean size"}, "structure": {"about": "In Å, with z along the outward normal. The atoms with lines are numbered, and the slab's nearest atoms follow.", "cell_ang": [[11.558, 0.0, 0.0], [-1.572, 11.451, 0.0], [0.0, 0.0, 17.0]], "atoms": ["N1 0.00 0.00 0.00", "Si2 -0.66 5.86 -0.07", "N3 2.65 0.84 -0.37", "Si4 0.94 1.10 -0.73", "Si5 6.01 0.26 -0.55", "N6 7.08 1.48 -1.90", "Si -0.87 -0.94 -0.98", "N -1.72 4.65 -0.37", "Si 3.71 2.04 -0.07", "N -1.21 7.41 -0.02", "N 0.95 5.53 -0.01", "N 4.91 -1.00 -0.51", "N 7.55 -0.22 -0.02", "N 5.33 1.71 -0.01", "N 0.83 0.95 -2.47", "Si 3.15 -0.83 -0.72", "N 0.53 2.82 -0.51", "Si 7.11 1.53 -3.75", "Si 8.58 0.90 -0.98", "Si 6.31 2.88 -0.98", "N 3.00 -0.96 -2.47", "N -1.85 -2.10 -0.01", "N 7.65 -0.05 -4.20", "N 2.20 -1.92 0.00", "N 5.47 1.85 -4.20", "N 3.17 3.60 -0.02", "N 2.27 -4.05 -2.02", "Si 1.40 -2.91 -0.98", "Si 3.51 -4.75 -0.98", "Si -1.23 2.99 -0.72"]}, "run_times": ["the ground state of a slab in VASP, in PBEsol and then r²SCAN and then HSE06, with its answer to a field (96 atoms): 804 s on 16 vCPUs (AMD EPYC).", "a core hole of a slab in VASP, in PBEsol and then r²SCAN and then HSE06, 8 runs (96 atoms): 284 to 1,959 s each on 16 vCPUs (AMD EPYC, Intel Xeon)."]}